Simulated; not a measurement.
{"material": "amorphous Sn₁₄Se₈₆", "family": "selector and phase-change alloys", "design": {"base": "Se", "second": "Sn", "second_percent": 14, "third": null, "third_percent": 0, "fourth": null, "fourth_percent": 0}, "nominal_atomic_percent": {"Se": 86.0, "Sn": 14.0}, "method": "A learned potential (a NEP) cooled 6 melts of about 100 atoms (starting temperature 1200 K) at 0.7 K/ps, under 0.3 GPa, and another, PET-MAD, annealed them. r²SCAN+rVV10 then relaxed each glass's atoms and volume at 0 K. The melts were cooled under a load, which was chosen to bring six trial glasses near their measured densities. So fast a quench leaves more disorder than a real glass has, and the composition may really crystallise or unmix. VASP then calculated the cells in r²SCAN+rVV10 at one k-point, without spin. A cell counts as relaxed if no force is over 0.15 eV/Å. A learned potential proposes how the ions follow a strain or a field, and directions in which it slides are pinned. That can leave one cell's modulus a fifth too high. The moduli are Voigt's averages, an upper bound. Neighbours are counted within 0.4 Å of the sum of their covalent radii but not across four-membered rings, and their means are over the atoms. The mean bond length averages each kind of bond's median. The formation energy is from the elements' crystals and molecules, whose runs had their own cutoff and k-meshes, with no correction. The electrons' responses are plain r²SCAN's. The spectrum is of independent electrons on a finer mesh, with the empty bands raised by HSE06's shift. Tauc's line is fitted where α is 100,000 to 400,000 per cm. The index is at 1550 nm, from that spectrum alone. The index leaves out the defects' absorption, below the Tauc gap or under 0.25 eV in r²SCAN. A nearly gapless cell's index can be a fifth from the others'.", "check_against_measurements": {"summary": "Against measurements on chalcogenide films and glasses, this method's mean error, and its root-mean-square error in a change, were: density 3% low and 4% (32 cases, and 1 with no value); Young's modulus 14% low and 20% (32 cases); index 7% high and 11% (18 cases); dielectric constant κ 4% high and 24% (8 cases, and 2 with no value); Tauc gap 22% low and 29% (27 cases). Over amorphous materials of all sorts, they were 1% high and 2% for 50 bond lengths, and 1% high and 13% for 53 coordination numbers. Between like materials the Tauc gap did no better than predicting no change. There were too few cases to judge dielectric constant κ. No formation energy or thermal conductivity was compared.", "properties": {"density": {"bar": "met", "least_change_taken_as_resolved": "10%"}, "Young's modulus": {"bar": "missed, with an error in a change of 20%, against a bar of 13% and 44% for predicting no change", "least_change_taken_as_resolved": "22%"}, "refractive index": {"bar": "missed, with an error in a change of 11%, against a bar of 3.5% and 22% for predicting no change", "least_change_taken_as_resolved": "13%"}, "mean bond length": {"bar": "missed, with an error in a change of 2.7% among films, against a bar of 2% and 22% for predicting no change", "least_change_taken_as_resolved": "4%"}, "mean coordination number": {"bar": "missed, with an error in a change of 13% (15% among films), against a bar of 10% and 69% for predicting no change", "least_change_taken_as_resolved": "17%"}}, "failed": {"Tauc gap, between like materials": "an error in a change of 29%, against a bar of 9% and 24% for predicting no change"}}, "remarks": ["Tauc's line is fitted to the cells' mean r²SCAN spectrum of independent electrons, raised by that much, where α is 100,000 to 400,000 cm⁻¹."], "density_g_per_cm3": {"mean": 4.52, "standard_error": 0.019, "cells": 6}, "youngs_modulus_gpa": {"mean": 13.185, "standard_error": 0.278, "cells": 6}, "refractive_index": {"mean": 2.804, "standard_error": 0.03, "cells": 4}, "static_dielectric_constant": {"mean": 10.508, "standard_error": 0.158, "cells": 3}, "tauc_gap_ev": {"mean": 1.198, "standard_error": 0.023, "cells": 4}, "mean_coordination": {"mean": 2.313, "standard_error": 0.007, "cells": 6}, "mean_bond_length_angstrom": {"mean": 2.469, "standard_error": 0.002, "cells": 6}, "formation_energy_ev_per_atom": {"mean": -0.056, "standard_error": 0.002, "cells": 6}, "reuss_lower_bound_on_youngs_modulus_gpa": 11.286, "neighbours": {"Se": {"Se": {"number": 1.333, "median_distance_angstrom": 2.356}, "Sn": {"number": 0.678, "median_distance_angstrom": 2.58}}, "Sn": {"Se": {"number": 4.167, "median_distance_angstrom": 2.58}}}, "spectrum": {"note": "Near and below the gap it includes the defect states that so fast a quench leaves.", "photon_energy_ev": [0.2, 0.7, 1.2, 1.7, 2.2, 2.7, 3.2, 3.7, 4.2], "epsilon_2": [0.0, 2.212, 0.568, 1.777, 4.264, 6.276, 7.308, 7.589, 7.151]}, "notes_on_the_results": {"remarks": ["Cell 2 gave no response to a field. Its gap in r²SCAN is under 0.25 eV, which is too narrow for a finite field.", "HSE06's highest filled and lowest empty levels at Γ, which may be a defect's, lie 1.36, 0.21, 1.47, 1.11 eV apart in the cells. It puts the six levels on each side of the gap 0.50 eV further apart, on average, than r²SCAN does.", "The cells' own indices are 2.732, 2.868, 2.781, 2.834, and those cells' mean density is 4.538 g/cm³."]}, "run_times": ["melt and quench on a learned NEP in LAMMPS, and an anneal on PET-MAD-S 1.6, 6 runs (100 atoms): 1,341 to 1,720 s each on 4 vCPUs (AMD EPYC).", "r²SCAN+rVV10 relaxation in VASP, 6 runs (100 atoms): 384 to 1,707 s each on 16 vCPUs (AMD EPYC).", "r²SCAN response to a field in VASP, 3 runs (100 atoms): 2,235 to 3,095 s each on 16 vCPUs (AMD EPYC).", "r²SCAN+rVV10 force constants in VASP, 3 runs (100 atoms): 420 to 713 s each on 16 vCPUs (AMD EPYC, Intel Xeon).", "r²SCAN+rVV10 elastic constants in VASP, 6 runs (100 atoms): 619 to 2,073 s each on 16 vCPUs (AMD EPYC, Intel Xeon).", "HSE06 levels in VASP, 4 runs (100 atoms): 223 to 310 s each on 16 vCPUs (AMD EPYC).", "r²SCAN optical spectrum in VASP, 4 runs (100 atoms): 392 to 1,145 s each on 16 vCPUs (AMD EPYC, Intel Xeon).", "r²SCAN response to a field in VASP, with no result: 81 s on 16 vCPUs (Intel Xeon)."]}